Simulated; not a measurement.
{"formula": "Cs3AgMg2Br8", "space_group": "P-3m1", "property": "orbital make-up of the electronic states", "method": {"name": "r²SCAN+rVV10, with Löwdin's projections of the states", "program": "our DFT code", "known_error": "In our tests on 61 crystals, our DFT code and VASP agreed within 0.05 eV on a centre and 1 point on a share nine times in ten, but another choice of orbitals often changes a share by 10 to 60% of itself, and typically moves a centre by 0.1 eV, or by 0.3 for an early metal's d and 0.7 for a metal's p."}, "notes": ["Our DFT code projects the states on free atoms' orbitals, made orthogonal by Löwdin's method, and our own script averages over energy, so counts and shares are approximate.", "A shell's centre is the mean energy of the middle 80% of its filled states, over all its element's atoms, and its marks are the means around their 10% and 90% points. Its count includes its share of the bonds, so a formally empty shell has one too.", "Energies are from the valence-band top, and states are counted down to −12 eV, or −17 for Cs 5p and Br 4p. A shell may have gaps between its marks, so its centre is a mean and needn't be a level. Weight in a distant band can pull a mark far out, and the centre too.", "The shares of the highest filled and the lowest empty state are means over any states that are degenerate with them. Those within 0.3 eV can differ, since a flatter band nearby can outweigh that state.", "The empty d shell of Cs isn't projected on, so the other atoms' shares take in part of that weight.", "These states are calculated without spin–orbit coupling, which would split Br 4p and Cs 5p.", "The remaining notes are on the crystal's structure and ground state.", "r²SCAN+rVV10 puts Cu's and Ag's filled d levels too high, so such a compound's gap is typically 1 to 2 eV too narrow, and can close."], "caution": "Some of these results are doubtful; see the notes after them.", "values": {"filled_shells": {"Cs 5p": {"electrons_per_atom": 6.0, "centre_eV": -6.85, "lower_mark_eV": -6.9, "upper_mark_eV": -6.8}, "Ag 4d": {"electrons_per_atom": 9.9, "centre_eV": -1.73, "lower_mark_eV": -3.0, "upper_mark_eV": -0.2}, "Br 4p": {"electrons_per_atom": 5.7, "centre_eV": -1.41, "lower_mark_eV": -3.0, "upper_mark_eV": -0.5}}, "shares_within_0.3_eV_of_the_valence_band_top_percent": {"Br 4p": 58, "Ag 4d": 39, "the rest": 3}, "shares_within_0.3_eV_of_the_conduction_band_bottom_percent": {"Br 4p": 7, "the rest": 93}, "shares_of_the_highest_filled_state_percent": {"Br 4p": 63, "Ag 4d": 35, "the rest": 2}, "shares_of_the_lowest_empty_state_percent": {"Br 4p": 4, "the rest": 96}}, "structure": {"cell": {"a": 7.634, "c": 9.975}, "sites": [["Cs", "1a", 0, 0, 0], ["Cs", "2d", "1/3", "2/3", 0.3815], ["Ag", "1b", 0, 0, 0.5], ["Mg", "2d", "1/3", "2/3", 0.7929], ["Br", "2d", "1/3", "2/3", 0.0364], ["Br", "6i", 0.163, 0.837, 0.6854]], "relaxed_in": "r²SCAN+rVV10", "starting_structure": "a calculated one from the Alexandria database"}, "ground_state": {"method": "r²SCAN+rVV10", "program": "our DFT code", "energy_above_hull_meV_per_atom": 59, "magnetic_order": "none"}, "notes_on_the_results": {"notes": ["The highest energy at which Cs 5p holds most of the states is −6.73 eV, and the next band begins 2.65 eV above that.", "The rest of the states lies in shells that aren't named, such as most elements' outer s, or in no orbital, as between the atoms. At the conduction-band bottom it is so large that the named shells are a poor description. Most metals' empty p shells aren't projected on, so their neighbours' counts and shares take in part of that weight."]}, "run_times": {"this_property": ["Our DFT code, r²SCAN+rVV10 single point with density of states (14 atoms, 48 k-points, 486-point k-mesh for the density of states): 49 s on 16 vCPUs (Intel Xeon)."]}}